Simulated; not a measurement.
{"formula": "Rh2Ir", "space_group": "I4/mmm", "property": "optical response and colour of a metal", "method": {"name": "r²SCAN", "program": "dft", "known_error": "In our tests on 21 metals, its reflectance near 633 nm missed the measured one by 4 percentage points in the median, but by 19 to 28 in copper, TiN and AuAl₂, and in an earlier test by 38 in VN."}, "notes": ["The spectrum is that of independent particles, without local fields or spin–orbit coupling. The free electrons' damping isn't calculated, but taken as 0.1 eV. The transitions between bands are smeared by 0.1 eV, and their lifetimes, which would smooth peaks and dips, are left out.", "A reflectance is a flat surface's at normal incidence, and the colour is that of its mirror reflection in daylight. They and ε are means over polarisations. The film is free-standing and has that mean ε, and the sunlight is AM1.5G. The sphere is far smaller than the wavelength, and a value for a range is a mean over photon energy.", "The lowest plasmon is taken as the first energy at which ε₁ rises through zero with an ε₂ under 2, or under 5 if that zero is sharp. The strongest peak of energy loss can lie far higher. Over 8 eV ε₁ often grazes zero, so the plasmon can be many eV wide, and another zero could have counted. Its energy hasn't been tested against measurement."], "caution": "The crystal's structure or ground state is in some doubt; see the notes after the results.", "values": {"unscreened_plasma_energy_of_free_electrons_eV": 9.33, "least_unscreened_plasma_energy_over_polarisations_eV": 8.68, "polarisation_of_plasmon_and_onset": "none, as they are those of the mean ε", "lowest_plasmon_eV": 22.46, "interband_onset_eV": null, "reflectance_percent": {"450 nm": 77, "550 nm": 82, "633 nm": 80, "650 nm": 80}, "permittivity_at_633_nm": {"ε1": -35, "ε2": 39}, "interband_ε2": {"0.5 eV": 168, "0.75 eV": 77, "1 eV": 58, "1.25 eV": 50, "1.5 eV": 46, "2 eV": 36, "3 eV": 16, "5 eV": 3.9}, "plasmonic_quality_−ε1/ε2_at_633_nm": 0.91, "colour_CIELAB": {"L*": 92, "a*": -2, "b*": 3, "C*": 3}, "sunlight_absorbed_by_an_opaque_piece_percent": 17, "daylight_through_a_10_nm_film_percent": 9, "width_of_hyperbolic_range_eV": 0.0, "absorption_of_a_small_sphere_in_water_um2_per_um3": {"400 to 700 nm": 6.3, "700 to 1350 nm": 1.6}, "mean_interband_ε2_from_800_to_2500_nm": 69}, "structure": {"cell": {"a": 2.697, "c": 11.456}, "sites": [["Rh", "4e", 0, 0, 0.3351], ["Ir", "2a", 0, 0, 0]], "relaxed_in": "r²SCAN", "starting_structure": "a calculated one from the Alexandria database"}, "ground_state": {"method": "r²SCAN", "program": "dft", "energy_above_hull_meV_per_atom": 7, "magnetic_order": "none"}, "notes_on_the_results": {"notes": ["The free electrons' plasma energy is 9.33 eV (9.6 across c and 8.7 along c). The mean ε₁ first rises through zero at 8.88 eV, but with an ε₂ of 2.0 that is too damped to count as a plasmon. With such a loss a zero counts only if its width is under a fifth of its energy, and this one's width is 4.43 eV. The lowest zero that is sharp, or has little loss, is the plasmon at 22.46 eV.", "The mean ε₂ of the transitions between bands is already over 1 at 0.3 eV, the lowest energy that is looked at, so no onset is given. A clear window, in which it stays under 1 just above the plasmon, is looked for only where the plasmon lies under 5 eV.", "The absorption of a small sphere of it in water has no strong, clear peak between 0.5 and 5 eV, but rises to 72 μm² per μm³ by 5 eV. The sphere's plasmon needs ε₁ near −3.5 and a small ε₂.", "The remaining notes are on the crystal's structure and ground state.", "The crystal lies 7 meV per atom above another structure of this formula, one from Alexandria in space group Immm."]}, "run_times": {"this_property": ["r²SCAN single point with independent-particle optics (3 atoms, 1,600 k-points, 58 bands, k·p interpolation between the k-points): 46 s on 4 vCPUs (AMD EPYC)."]}}